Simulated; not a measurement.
{"series": "Core levels of the products of the adsorption of fluorinating gases on hydroxylated anatase TiO₂(001), with 4.7 terminal OH per nm²", "what_changes": "the gas", "about": "These values are gathered from the members' own records, and the series may have further members that aren't given here. A pair of members is compared in the methods that have both. The methods disagree on it if two put it in opposite orders, each by more than any stated margin, and it's otherwise too close to tell if one is within that margin. Signs are counted likewise. A percentage is null where the mean size is within the margin. Agreement between methods doesn't show that they're right.", "quantities": [{"quantity": "F 1s binding energy from the clean face's vacuum level, in eV", "methods_and_checks": ["Plane-wave PAW DFT in VASP 6.6.1, as the difference of total energies with and without a core hole, corrected on a surface for the hole's periodic images. Each functional takes the same structure, which r²SCAN+rVV10 in our DFT code relaxed, mostly from a learned potential's proposal. Each element's binding energies are tied to one measured line, so the functionals' agreement on their size shows little, and it's their changes between members that test them. The runs have a frozen core, and on our test molecules r²SCAN's 2p shifts of Al, Si, P and S were on average 6 to 7% larger than all-electron PySCF's, by up to 0.6 eV, and some metals' were off by as large a share or more. A small shift whose initial- and final-state parts nearly cancel can be off by a larger one. A member with unlike atoms of an element gives the sort that its note names. Unless the quantity names an element, that atom can be of another element from one member to the next, as the one that binds comes first. Outside metals each face has its own zero, its vacuum level, so a change of binding energy between faces includes that of their potentials, and spectra wouldn't show it as it stands. Members can differ in their site and coverage, and their own records have the known errors."], "members": [{"member": "HF", "note": "1s of F, bonded to 2 Ti of the surface; its sort is unchecked against measurements", "r²SCAN": 689.22, "HSE06": 689.23, "PBEsol": 689.12}, {"member": "F2", "note": "1s of F, bonded to Ti of the surface; its sort is unchecked against measurements", "r²SCAN": 689.65, "HSE06": 689.66, "PBEsol": 689.63}, {"member": "NF3", "note": "1s of F, bonded to 2 Ti of the surface; its sort is unchecked against measurements", "r²SCAN": 690.54, "HSE06": 690.61, "PBEsol": 690.38}, {"member": "XeF2", "note": "1s of F, bonded to Ti of the surface; its sort is unchecked against measurements", "r²SCAN": 689.41, "HSE06": 689.42, "PBEsol": 689.38}], "agreement": {"margin": 0.1, "all methods": {"on_each_member's_sign": {"agree": 4, "disagree": 0}, "on_each_pair's_order": {"agree": 6, "disagree": 0}}, "HSE06 against r²SCAN": {"on_each_member's_sign": {"agree": 4, "disagree": 0}, "on_each_pair's_order": {"agree": 6, "disagree": 0}, "mean_difference": 0.025, "mean_absolute_difference_as_percent_of_the_mean_size": 0.0, "mean_absolute_difference_in_changes_between_members_as_percent_of_their_mean_size": 4.3}, "PBEsol against r²SCAN": {"on_each_member's_sign": {"agree": 4, "disagree": 0}, "on_each_pair's_order": {"agree": 6, "disagree": 0}, "mean_difference": -0.0775, "mean_absolute_difference_as_percent_of_the_mean_size": 0.0, "mean_absolute_difference_in_changes_between_members_as_percent_of_their_mean_size": 11.7}}}, {"quantity": "shift of the named atom's line from the free molecule's, in eV", "methods_and_checks": ["Plane-wave PAW DFT in VASP 6.6.1, as the difference of total energies with and without a core hole, corrected on a surface for the hole's periodic images. Each functional takes the same structure, which r²SCAN+rVV10 in our DFT code relaxed, mostly from a learned potential's proposal. Each element's binding energies are tied to one measured line, so the functionals' agreement on their size shows little, and it's their changes between members that test them. The runs have a frozen core, and on our test molecules r²SCAN's 2p shifts of Al, Si, P and S were on average 6 to 7% larger than all-electron PySCF's, by up to 0.6 eV, and some metals' were off by as large a share or more. A small shift whose initial- and final-state parts nearly cancel can be off by a larger one. A member with unlike atoms of an element gives the sort that its note names. Unless the quantity names an element, that atom can be of another element from one member to the next, as the one that binds comes first. Outside metals each face has its own zero, its vacuum level, so a change of binding energy between faces includes that of their potentials, and spectra wouldn't show it as it stands. Members can differ in their site and coverage, and their own records have the known errors."], "members": [{"member": "HF", "note": "1s of F, bonded to 2 Ti of the surface; counted from free HF's F bonded to H; its sort is unchecked against measurements", "r²SCAN": -5.09, "HSE06": -5.08, "PBEsol": -5.19}, {"member": "F2", "note": "1s of F, bonded to Ti of the surface; counted from free F2's F bonded to F; its sort is unchecked against measurements", "r²SCAN": -7.1, "HSE06": -7.07, "PBEsol": -7.21}, {"member": "NF3", "note": "1s of F, bonded to 2 Ti of the surface; counted from free NF3's F bonded to N; its sort is unchecked against measurements", "r²SCAN": -4.25, "HSE06": -4.24, "PBEsol": -4.39}, {"member": "XeF2", "note": "1s of F, bonded to Ti of the surface; counted from free XeF2's F bonded to Xe; its sort is unchecked against measurements", "r²SCAN": -1.94, "HSE06": -1.8, "PBEsol": -2.08}], "agreement": {"margin": 0.1, "all methods": {"on_each_member's_sign": {"agree": 4, "disagree": 0}, "on_each_pair's_order": {"agree": 6, "disagree": 0}}, "HSE06 against r²SCAN": {"on_each_member's_sign": {"agree": 4, "disagree": 0}, "on_each_pair's_order": {"agree": 6, "disagree": 0}, "mean_difference": 0.0475, "mean_absolute_difference_as_percent_of_the_mean_size": 1.0, "mean_absolute_difference_in_changes_between_members_as_percent_of_their_mean_size": 2.5}, "PBEsol against r²SCAN": {"on_each_member's_sign": {"agree": 4, "disagree": 0}, "on_each_pair's_order": {"agree": 6, "disagree": 0}, "mean_difference": -0.123, "mean_absolute_difference_as_percent_of_the_mean_size": 2.7, "mean_absolute_difference_in_changes_between_members_as_percent_of_their_mean_size": 0.9}}}, {"quantity": "shift from the substrate's own line, of a surface atom that the species has changed, in eV", "methods_and_checks": ["Plane-wave PAW DFT in VASP 6.6.1, as the difference of total energies with and without a core hole, corrected on a surface for the hole's periodic images. Each functional takes the same structure, which r²SCAN+rVV10 in our DFT code relaxed, mostly from a learned potential's proposal. Each element's binding energies are tied to one measured line, so the functionals' agreement on their size shows little, and it's their changes between members that test them. The runs have a frozen core, and on our test molecules r²SCAN's 2p shifts of Al, Si, P and S were on average 6 to 7% larger than all-electron PySCF's, by up to 0.6 eV, and some metals' were off by as large a share or more. A small shift whose initial- and final-state parts nearly cancel can be off by a larger one. A member with unlike atoms of an element gives the sort that its note names. Unless the quantity names an element, that atom can be of another element from one member to the next, as the one that binds comes first. Outside metals each face has its own zero, its vacuum level, so a change of binding energy between faces includes that of their potentials, and spectra wouldn't show it as it stands. Members can differ in their site and coverage, and their own records have the known errors."], "members": [{"member": "HF", "note": "2p3/2 of surface Ti bonded to 5 O, and to F of the species; the mean of 1 at -0.02 and 1 at 0.27 in r²SCAN; its sort is unchecked against measurements", "r²SCAN": 0.13, "HSE06": 0.08, "PBEsol": 0.13}, {"member": "F2", "note": "2p3/2 of surface Ti bonded to 5 O, and to F of the species; its sort is unchecked against measurements", "r²SCAN": 0.02, "HSE06": -0.03, "PBEsol": 0.02}, {"member": "NF3", "note": "2p3/2 of surface Ti bonded to 4 O, and to 2 F of the species; the mean of 1 at 0.16 and 1 at 0.48 in r²SCAN; its own record has a doubt; its sort is unchecked against measurements. At least one line's energy was slow to settle, probably as electrons drifted into a level that the hole pulls down, so every functional's value may include some or all of that transfer.", "PBEsol": 0.3}, {"member": "XeF2", "note": "2p3/2 of surface Ti bonded to 5 O, and to F of the species; its sort is unchecked against measurements", "r²SCAN": 0.01, "HSE06": -0.05, "PBEsol": 0.03}]}]}